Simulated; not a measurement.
{"material": "amorphous SiO₂/largely crystalline HfO₂ with an oxide layer of 75% Ti and 25% Pr", "family": "dipole layers between amorphous silica and largely crystalline hafnia", "design": {"dopant": "Ti", "codopant": "Pr", "share": 25}, "added_cations_1e14_per_cm2": {"Pr": 1.81, "Ti": 5.44}, "method": "Learned potentials made this structure. NEP89 quenched the two films, and PET-MAD relaxed them, and then, with every mass set to 25 u, melted the middle of the stack at 5000 K, held it at 3200 K for 4.5 ps, cooled it to 1400 K in 9 ps and then to 100 K, and relaxed it. r²SCAN in our DFT code at 500 eV (PAW, Γ point, dipole correction) then relaxed it for up to 12 steps, towards 0.12 eV/Å. Atoms tagged 0 stayed where the potentials put them, and those tagged 2 moved as one body. The undoped stacks' and crystalline oxides' values were calculated beforehand in our DFT code, with the same PAW files. A threshold shift is the vacuum step of a blank, which is the same stack with a layer of HfO₂, less this stack's. The learned potential is poor for open 4f shells, so it melted La in place of Pr, and only the DFT relaxation tells the two apart. There Pr is trivalent, with its 4f electrons held in the core, so their levels are left out of the gap.", "check_against_measurements": "This method missed its check: for six elements, differences between mean shifts were 0.32 V off, where 0.25 was allowed and predicting no change gives 0.44. That supports a large change's direction, and not its size. The other quantities are unchecked. No measured shift was compared for Pr. Measured with Ti alone, in other stacks: about +0.25 V for 1 nm of its oxide (Maeng et al., Applied Physics Letters 96, 082905, 2010).", "limits": "There is no silicon channel, gate metal or fixed charge, and the layer was put at the interface by hand. The potentials have no explicit long-range electrostatics. PET-MAD's energies favour large dipoles more than r²SCAN's do, so it probably exaggerates differences between layers. The slab's free faces can set its gap. The melt's height is fixed by an assumed volume for each oxide, which the added thickness mostly repeats.", "note": "This is one small glass. Its step scatters from glass to glass by 0.6 to 1.2 V, depending on the layer, so only the mean of many is a prediction. A state's shares are as our DFT code divides it among the atoms, and another division would give other shares.", "caution": "Some of these results are doubtful; see the notes after them.", "zero_of_the_shifts": "The blank only adds HfO₂ to HfO₂, which should shift nothing, yet its vacuum step lies 0.26 ± 0.05 V from that of the stack with no layer, for an unknown cause. So the zero of these shifts is unsure by about that much, and those from the blank were mostly more negative than the measured ones. This layer's mean shift is negative from the blank and positive from the stack with no layer, so the calculation doesn't show which way it moves a threshold.", "threshold_shift_of_all_cells_V": {"mean": -0.144, "standard_error": 0.068, "cells": 127, "mean_from_the_stack_with_no_layer": 0.122}, "r2SCAN": {"vacuum_step_hafnia_less_silica_eV": -1.046, "slab_gap_eV": 2.829, "highest_filled_state_shares": {"Si": 0.0, "O": 0.95, "Hf": 0.05, "Ti": 0.0, "Pr": 0.0}, "lowest_empty_state_shares": {"Si": 0.02, "O": 0.22, "Hf": 0.0, "Ti": 0.76, "Pr": 0.0}, "threshold_shift_V": -0.929, "largest_force_left_eV_per_angstrom": 0.085, "dopants": {"Pr": {"effective_coordination_number": 5.89, "oxygen_bond_angstrom": 2.412, "share_of_its_oxygens_on_Si": 0.38, "share_of_its_oxygens_on_Hf": 0.69}, "Ti": {"effective_coordination_number": 4.62, "oxygen_bond_angstrom": 1.907, "share_of_its_oxygens_on_Si": 0.39, "share_of_its_oxygens_on_Hf": 0.61}}, "Si_O_Si_bridges": 41, "oxygens_on_one_Si": 14, "O_O_bonds": 0}, "structure_from_the_learned_potentials": {"cell_angstrom": [10.5, 10.5, 29.0], "elements": "Si Si O O O Si O Si Si O O Si O O Si O O O O O O Si O O Si Si Si Si O O O Si O O O O Si O Si O O O O O Si O O O Si O O Si O Si O O Si O O O Si O Si O O O O O Si O Si O O O O Hf O Hf O Hf O O Hf O Hf Hf O O Hf O O O Hf O Hf O Hf O O O Hf O Hf O Hf Hf O Hf O O O O O O O O O O O O Hf O O O O Hf Hf O O Hf O O O Hf Hf Hf O Hf O O Hf O O O O O O Ti Ti O O Ti O O O Pr Ti Ti O O O O Ti O O Pr O", "tags": "01101100010001111011011010111101100111011111110010010011101000001100010021211111222212222112121221111122111221211121212122121212122221222111221111111111111111111111111", "positions_angstrom": [[5.265, 9.789, 6.231], [7.284, 5.94, 9.227], [1.932, 6.863, 16.862], [4.364, 3.748, 6.636], [8.032, 5.59, 10.657], [3.391, 4.941, 11.278], [2.082, 4.79, 7.287], [4.171, 7.804, 8.245], [0.012, 1.104, 6.958], [2.887, 9.258, 12.104], [4.382, 6.175, 7.964], [0.307, 8.926, 5.967], [2.952, 1.602, 7.441], [8.292, 2.386, 12.531], [9.914, 7.957, 11.109], [6.128, 3.442, 13.645], [8.742, 7.646, 12.184], [5.263, 8.869, 7.609], [10.261, 3.845, 11.336], [9.245, 0.565, 16.013], [6.665, 4.502, 8.757], [7.952, 6.247, 12.137], [1.781, 2.9, 9.186], [0.81, 10.486, 6.07], [9.864, 2.757, 12.456], [8.231, 9.89, 6.204], [0.003, 10.337, 12.871], [9.253, 4.59, 14.527], [7.183, 8.011, 15.194], [0.12, 1.341, 12.237], [0.596, 0.721, 8.456], [6.37, 4.01, 15.192], [10.201, 3.399, 13.94], [3.448, 6.298, 5.596], [4.139, 8.991, 5.305], [0.046, 6.511, 10.748], [3.499, 9.628, 10.649], [6.391, 3.012, 10.967], [2.056, 1.378, 8.774], [5.49, 3.106, 16.154], [9.262, 8.457, 9.738], [5.655, 5.511, 15.241], [6.195, 7.076, 9.782], [4.058, 0.171, 14.264], [0.381, 4.966, 10.324], [5.115, 9.586, 10.848], [1.498, 8.148, 5.176], [10.365, 4.466, 8.763], [6.694, 2.472, 12.438], [6.758, 9.815, 5.545], [2.825, 8.132, 7.386], [5.667, 3.545, 9.631], [8.307, 6.558, 8.056], [2.994, 7.885, 5.779], [3.609, 8.169, 9.75], [2.819, 0.38, 9.85], [5.562, 10.397, 13.705], [8.932, 0.849, 6.595], [0.248, 9.198, 11.729], [9.318, 9.075, 5.278], [3.603, 5.219, 6.856], [0.397, 2.699, 6.848], [4.455, 2.186, 7.243], [5.073, 0.924, 6.406], [4.367, 4.332, 10.118], [1.977, 5.082, 10.495], [5.297, 2.321, 8.642], [10.45, 8.149, 7.385], [1.056, 3.74, 7.956], [4.001, 6.44, 11.654], [9.045, 8.014, 8.215], [8.076, 9.159, 7.637], [2.173, 5.648, 23.764], [4.061, 2.086, 18.066], [9.169, 5.647, 23.761], [7.219, 5.697, 19.679], [7.238, 9.72, 18.141], [3.89, 5.855, 19.716], [3.887, 4.681, 18.06], [9.068, 8.605, 18.275], [9.162, 2.838, 23.82], [2.168, 0.397, 23.77], [0.42, 1.689, 23.398], [0.424, 0.435, 21.815], [0.452, 0.666, 19.65], [9.176, 9.526, 22.301], [9.174, 0.398, 23.772], [0.419, 3.162, 22.012], [3.921, 6.937, 23.397], [10.05, 5.564, 15.506], [7.447, 7.332, 18.494], [5.67, 8.087, 23.824], [2.755, 9.006, 14.173], [5.666, 0.397, 23.757], [2.458, 8.578, 18.239], [7.429, 0.43, 21.814], [2.172, 4.275, 22.293], [9.118, 4.796, 20.043], [9.64, 8.493, 16.18], [2.136, 1.83, 19.622], [7.388, 0.658, 19.637], [5.596, 7.074, 20.064], [9.166, 4.272, 22.295], [7.407, 5.684, 21.815], [0.584, 5.633, 19.656], [3.881, 0.747, 19.681], [8.006, 3.981, 15.424], [5.664, 4.277, 22.297], [2.173, 2.839, 23.821], [9.163, 9.645, 20.063], [2.171, 8.089, 23.823], [1.232, 7.575, 14.27], [2.192, 9.783, 20.08], [5.66, 1.793, 19.946], [7.425, 8.408, 22.012], [0.722, 4.335, 18.136], [5.666, 5.645, 23.775], [9.164, 1.706, 19.714], [3.909, 0.428, 21.809], [2.197, 9.356, 16.213], [5.672, 9.519, 22.294], [5.664, 2.837, 23.821], [10.149, 7.027, 18.583], [3.922, 8.404, 22.004], [8.55, 5.276, 13.255], [3.916, 1.688, 23.391], [2.248, 3.035, 17.677], [3.918, 3.152, 21.996], [7.121, 1.944, 18.019], [7.42, 6.937, 23.399], [0.424, 8.408, 22.002], [0.425, 5.685, 21.81], [7.414, 3.157, 22.002], [0.764, 0.326, 16.279], [0.424, 6.941, 23.393], [2.173, 9.525, 22.295], [3.925, 5.681, 21.813], [3.717, 5.922, 16.396], [5.578, 4.462, 20.132], [1.077, 10.344, 14.107], [7.416, 1.691, 23.393], [9.176, 8.087, 23.824], [0.526, 9.72, 18.119], [7.01, 4.497, 18.096], [4.29, 7.277, 17.954], [9.049, 10.012, 13.521], [3.287, 4.005, 12.572], [5.776, 8.472, 18.794], [5.888, 7.295, 14.345], [2.282, 4.58, 20.244], [0.467, 1.739, 17.793], [5.246, 7.724, 11.255], [5.903, 1.074, 12.627], [2.2, 7.052, 19.588], [5.536, 8.826, 13.173], [9.075, 3.245, 17.856], [8.301, 9.786, 15.146], [5.697, 3.039, 18.375], [4.079, 7.541, 14.973], [2.089, 1.803, 15.999], [4.139, 9.705, 18.343], [6.424, 6.592, 12.561], [0.448, 7.161, 15.776], [5.772, 9.707, 20.203], [6.673, 0.065, 14.866], [3.528, 2.682, 14.393], [2.735, 4.295, 15.87]]}, "structure_after_r2SCAN": {"cell_angstrom": [10.5, 10.5, 29.0], "elements": "Si Si O O O Si O Si Si O O Si O O Si O O O O O O Si O O Si Si Si Si O O O Si O O O O Si O Si O O O O O Si O O O Si O O Si O Si O O Si O O O Si O Si O O O O O Si O Si O O O O Hf O Hf O Hf O O Hf O Hf Hf O O Hf O O O Hf O Hf O Hf O O O Hf O Hf O Hf Hf O Hf O O O O O O O O O O O O Hf O O O O Hf Hf O O Hf O O O Hf Hf Hf O Hf O O Hf O O O O O O Ti Ti O O Ti O O O Pr Ti Ti O O O O Ti O O Pr O", "tags": "01101100010001111011011010111101100111011111110010010011101000001100010021211111222212222112121221111122111221211121212122121212122221222111221111111111111111111111111", "positions_angstrom": [[5.265, 9.789, 6.231], [7.316, 5.917, 9.214], [2.169, 6.767, 16.64], [4.364, 3.748, 6.636], [8.118, 5.555, 10.598], [3.457, 4.944, 11.286], [2.082, 4.79, 7.287], [4.171, 7.804, 8.245], [0.012, 1.104, 6.958], [3.029, 9.263, 12.029], [4.382, 6.175, 7.964], [0.307, 8.926, 5.967], [2.952, 1.602, 7.441], [8.428, 2.252, 12.387], [9.99, 7.918, 11.06], [6.335, 3.442, 13.513], [8.873, 7.574, 12.18], [5.263, 8.869, 7.609], [10.343, 3.799, 11.274], [9.448, 0.518, 15.886], [6.665, 4.502, 8.757], [8.066, 6.187, 12.081], [1.782, 2.9, 9.184], [0.81, 10.486, 6.07], [9.99, 2.653, 12.336], [8.231, 9.89, 6.204], [0.152, 10.275, 12.746], [9.436, 4.493, 14.396], [7.358, 8.002, 15.108], [0.276, 1.264, 12.079], [0.596, 0.721, 8.456], [6.599, 3.963, 15.068], [10.336, 3.269, 13.822], [3.448, 6.298, 5.596], [4.139, 8.991, 5.305], [0.112, 6.49, 10.66], [3.588, 9.643, 10.572], [6.495, 2.97, 10.883], [2.056, 1.378, 8.774], [5.702, 3.02, 15.97], [9.252, 8.442, 9.741], [5.92, 5.469, 15.14], [6.233, 7.051, 9.758], [4.236, 0.071, 14.182], [0.452, 4.944, 10.296], [5.208, 9.582, 10.724], [1.498, 8.148, 5.176], [10.365, 4.466, 8.763], [6.842, 2.422, 12.331], [6.758, 9.815, 5.545], [2.825, 8.132, 7.386], [5.696, 3.535, 9.618], [8.307, 6.558, 8.056], [2.994, 7.885, 5.779], [3.617, 8.169, 9.732], [2.86, 0.395, 9.826], [5.734, 10.347, 13.608], [8.932, 0.849, 6.595], [0.399, 9.124, 11.625], [9.318, 9.075, 5.278], [3.603, 5.219, 6.856], [0.397, 2.699, 6.848], [4.455, 2.186, 7.243], [5.073, 0.924, 6.406], [4.423, 4.338, 10.123], [2.045, 5.072, 10.498], [5.297, 2.321, 8.642], [10.45, 8.149, 7.385], [1.056, 3.74, 7.956], [4.065, 6.456, 11.642], [9.045, 8.014, 8.215], [8.076, 9.159, 7.637], [2.447, 5.516, 23.493], [4.319, 1.999, 17.863], [9.442, 5.516, 23.489], [7.49, 5.587, 19.413], [7.51, 9.616, 17.851], [4.157, 5.754, 19.467], [4.156, 4.584, 17.823], [9.334, 8.508, 18.029], [9.435, 2.706, 23.549], [2.441, 0.265, 23.499], [0.693, 1.557, 23.127], [0.697, 0.304, 21.543], [0.708, 0.566, 19.416], [9.449, 9.395, 22.029], [9.447, 0.267, 23.5], [0.692, 3.03, 21.74], [4.194, 6.805, 23.125], [10.26, 5.472, 15.337], [7.73, 7.232, 18.273], [5.944, 7.955, 23.552], [2.929, 8.906, 14.05], [5.94, 0.265, 23.485], [2.718, 8.494, 18.015], [7.702, 0.298, 21.542], [2.445, 4.143, 22.021], [9.388, 4.674, 19.744], [9.89, 8.446, 15.954], [2.399, 1.705, 19.402], [7.644, 0.546, 19.373], [5.866, 6.964, 19.806], [9.44, 4.141, 22.023], [7.68, 5.552, 21.543], [0.862, 5.534, 19.386], [4.153, 0.638, 19.432], [8.226, 3.867, 15.323], [5.937, 4.145, 22.025], [2.447, 2.708, 23.55], [9.42, 9.537, 19.81], [2.444, 7.958, 23.551], [1.425, 7.475, 14.079], [2.464, 9.664, 19.82], [5.925, 1.685, 19.731], [7.699, 8.276, 21.74], [0.979, 4.255, 17.868], [5.94, 5.513, 23.503], [9.415, 1.598, 19.486], [4.182, 0.296, 21.538], [2.422, 9.277, 16.03], [5.945, 9.387, 22.022], [5.937, 2.706, 23.55], [10.426, 6.936, 18.315], [4.195, 8.272, 21.732], [8.675, 5.18, 13.162], [4.189, 1.556, 23.119], [2.493, 2.936, 17.466], [4.191, 3.02, 21.724], [7.364, 1.848, 17.793], [7.694, 6.805, 23.127], [0.697, 8.276, 21.73], [0.699, 5.553, 21.538], [7.687, 3.026, 21.73], [0.977, 0.251, 16.084], [0.697, 6.809, 23.121], [2.446, 9.394, 22.023], [4.198, 5.549, 21.541], [3.933, 5.814, 16.184], [5.848, 4.344, 19.871], [1.24, 10.266, 13.962], [7.69, 1.559, 23.121], [9.449, 7.955, 23.552], [0.773, 9.63, 17.9], [7.26, 4.412, 17.84], [4.551, 7.178, 17.707], [9.197, 9.98, 13.395], [3.391, 3.988, 12.554], [6.045, 8.348, 18.529], [6.085, 7.254, 14.245], [2.556, 4.46, 19.96], [0.717, 1.661, 17.586], [5.315, 7.727, 11.22], [5.975, 1.072, 12.553], [2.469, 6.936, 19.329], [5.755, 8.796, 13.036], [9.333, 3.151, 17.691], [8.474, 9.761, 15.041], [5.946, 2.944, 18.172], [4.275, 7.455, 14.788], [2.343, 1.688, 15.806], [4.408, 9.606, 18.088], [6.537, 6.528, 12.484], [0.663, 7.067, 15.597], [6.053, 9.593, 19.928], [6.855, 0.059, 14.745], [3.842, 2.551, 14.26], [2.98, 4.177, 15.673]]}, "notes_on_the_results": {"known_limit": "Where our DFT code holds a lanthanide's 4f shell in the core, it uses pslibrary's PAW files with an added f projector. That projector was set by agreement with VASP, so a repeat in VASP isn't wholly independent. "}, "run_times": ["melt and quench of 2 cells with the learned potential PET-MAD, 64 runs (167 atoms): 2,218 to 6,392 s each on 4 vCPUs (AMD EPYC, Intel Xeon).", "r²SCAN relaxation in our DFT code, 128 runs (167 atoms): 130 to 1,013 s each on 16 vCPUs (AMD EPYC, Intel Xeon).", "HSE06 single point in our DFT code, 4 runs (167 atoms): 500 to 757 s each on 16 vCPUs (AMD EPYC)."]}